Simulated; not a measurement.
{"formula": "Rb2InGaF6", "space_group": "R-3", "property": "Bader charges", "method": {"name": "r²SCAN, with Bader's analysis of the density", "program": "our DFT code", "known_error": "In our tests on over 100 crystals, our DFT code's and VASP's mean charges of an element differed by 0.01 e in the median, and by about 0.3 e at most, in perchlorates, where our DFT code's match a calculation with all the electrons."}, "notes": ["A Bader charge is not an oxidation state: in a salt it's usually smaller, and in an alloy it also counts how the atoms share the space.", "Our own script averages the atoms' charges, and gives any maximum of the density on a bond between two like atoms of a non-metal or metalloid to those atoms.", "The remaining notes are on the crystal's structure and ground state.", "The gap of a halide in r²SCAN is typically 25 to 35% too narrow, by our tests."], "values": {"mean_charges_e": {"Rb": 0.9, "In": 0.97, "Ga": 2.17, "F": -0.82}, "mean_basin_volumes_Å3": {"Rb": 26.2, "In": 25.3, "Ga": 6.5, "F": 15.6}}, "structure": {"cell": {"a": 6.402, "c": 15.028}, "sites": [["Rb", "6c", 0, 0, 0.2531], ["In", "3a", 0, 0, 0], ["Ga", "3b", 0, 0, 0.5], ["F", "18f", 0.0602, 0.4748, 0.2398]], "relaxed_in": "r²SCAN", "starting_structure": "a calculated one from the Alexandria database"}, "ground_state": {"method": "r²SCAN", "program": "our DFT code", "energy_above_hull_meV_per_atom": 54, "magnetic_order": "none"}, "run_times": {"this_property": ["Our DFT code, r²SCAN single point with Bader charges (10 atoms, 6×6×6 k-mesh): 20 s on 4 vCPUs (Intel Xeon)."]}}